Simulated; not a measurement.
{"formula": "Sr3FeScO6", "space_group": "R-3c", "property": "band gap and magnetic moments under pressure", "method": {"name": "r²SCAN+U (U = 2.5 eV on Fe), from cells of slightly less and more volume with the shape and atoms relaxed, at 0 K", "program": "dft", "known_error": "In our tests of r²SCAN on nine mostly stiff crystals without moments, the gap's dE/d ln V was on average 1.0 eV from the measured one and its dE/dP 7 meV per GPa, though a soft crystal's error per GPa can be many times that, and those tests say nothing of a magnet's slopes."}, "notes": ["The remaining notes are on the crystal's structure and ground state.", "In our tests on oxides, the gap in r²SCAN with a U missed measured ones by 0.5 eV on average, and was about as often too wide as too narrow.", "r²SCAN+U can choose the wrong magnetic order, or give one to a crystal that really has none."], "structure": {"cell": {"a": 9.741, "c": 10.996}, "sites": [["Sr", "18e", 0.3661, 0, 0.25], ["Fe", "6b", 0, 0, 0], ["Sc", "6a", 0, 0, 0.25], ["O", "36f", 0.02, 0.1714, 0.3828]], "relaxed_in": "r²SCAN+U (U = 2.5 eV on Fe)", "starting_structure": "a guess, made by putting other elements into another crystal's structure, and relaxing or resizing it with learned potentials"}, "values": {"gap_slope_with_pressure_meV_per_GPa": -12.6, "gap_slope_with_log_volume_eV": 1.47, "least_direct_gap_slope_with_log_volume_eV": 1.42, "log_moment_slope_with_log_volume": 0.02, "hydrostatic_bulk_modulus_GPa": 117}, "ground_state": {"method": "r²SCAN+U", "program": "dft", "energy_above_hull_meV_per_atom": 11, "band_gap_eV": 2.39, "magnetic_order": "antiferromagnetic"}, "notes_on_the_results": {"notes": ["With 2% less and more volume (steps of 0.02 in ln V), and the shape and atoms relaxed, in the same magnetic order, the pressure changes by +2.44 and −2.24 GPa, which is a bulk modulus of 117 GPa. Each 1% of volume changes a by 0.36% and c by 0.27%.", "The r²SCAN+U gap changes by −30 meV when squeezed and by +28 meV when stretched, so dE/d ln V is 1.47 eV and dE/dP is −12.6 meV per GPa.", "The least direct gap changes by −29 meV when squeezed and by +27 meV when stretched, so its dE/d ln V is 1.42 eV and its dE/dP is −12.1 meV per GPa.", "The integral of the spin density's size, which is 0.46 μB per atom, changes by −0.05% when squeezed and by +0.05% when stretched, so d ln m/d ln V is 0.02."]}, "run_times": {"this_property": ["r²SCAN+U relaxation in a fixed cell, 5 runs (44 atoms, 4×4×4 k-mesh, spin-polarised): from 52 s (1 step) to 2.0 min (4 steps) on 16 vCPUs (AMD EPYC), summing to 6.9 min.", "r²SCAN+U single point with band energies, 3 runs (44 atoms, 4×4×4 k-mesh, bands at 26 k-points, spin-polarised): 66 to 77 s each on 16 vCPUs (AMD EPYC), summing to 3.6 min.", "Together these used 2.8 vCPU-hours."]}}